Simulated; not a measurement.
{"formula": "RbGeTaS5", "space_group": "P-1", "property": "band gap under pressure", "method": {"name": "r²SCAN+rVV10, from cells of slightly less and more volume with the shape and atoms relaxed, at 0 K", "program": "dft", "known_error": "In our tests of r²SCAN on nine mostly stiff crystals without moments, the gap's dE/d ln V was on average 1.0 eV from the measured one and its dE/dP 7 meV per GPa, though a soft crystal's error per GPa can be many times that."}, "notes": ["The slopes leave out spin–orbit coupling, which can change them.", "The remaining notes are on the crystal's structure and ground state.", "The gap in r²SCAN+rVV10 is typically 20 to 30% too narrow, by our tests."], "structure": {"cell": {"a": 6.993, "b": 6.99, "c": 8.945, "alpha": 70.93, "beta": 78.67, "gamma": 74.96}, "sites": [["Rb", "2i", 0.0827, 0.3735, 0.3144], ["Ge", "2i", 0.4798, 0.7071, 0.3781], ["Ta", "2i", 0.2597, 0.9714, 0.9949], ["S", "2i", 0.0646, 0.7636, 0.9692], ["S", "2i", 0.1925, 0.8791, 0.2946], ["S", "2i", 0.2743, 0.1292, 0.7009], ["S", "2i", 0.4302, 0.2506, 0.0004], ["S", "2i", 0.4343, 0.6156, 0.647]], "relaxed_in": "r²SCAN+rVV10", "starting_structure": "a calculated one from the Materials Project"}, "values": {"gap_slope_with_pressure_meV_per_GPa": -121, "gap_slope_with_log_volume_eV": 2.42, "least_direct_gap_slope_with_log_volume_eV": 2.4, "hydrostatic_bulk_modulus_GPa": 20.0}, "ground_state": {"method": "r²SCAN+rVV10", "program": "dft", "energy_above_hull_meV_per_atom": 0, "band_gap_eV": 1.19, "band_gap_with_spin_orbit_eV": 1.17, "magnetic_order": "none"}, "notes_on_the_results": {"notes": ["With 2% less and more volume (steps of 0.02 in ln V), and the shape and atoms relaxed, the pressure changes by +0.43 and −0.37 GPa, which is a bulk modulus of 20.0 GPa. Each 1% of volume changes a by 0.16%, b by 0.55% and c by 0.45%, and the angles too.", "The r²SCAN+rVV10 gap changes by −52 meV when squeezed and by +45 meV when stretched, so dE/d ln V is 2.42 eV and dE/dP is −121.4 meV per GPa.", "The least direct gap changes by −51 meV when squeezed and by +45 meV when stretched, so its dE/d ln V is 2.40 eV and its dE/dP is −120.2 meV per GPa."]}, "run_times": {"this_property": ["r²SCAN+rVV10 relaxation in a fixed cell, 9 runs (16 atoms, 120 k-points): from 27 s (4 steps) to 54 s (7 steps) on 16 vCPUs (AMD EPYC), summing to 6.0 min.", "r²SCAN+rVV10 single point with band energies, 3 runs (16 atoms): from 8 s (24 k-points, bands at 52 k-points) to 13 s (32 k-points, bands at 76 k-points) on 16 vCPUs (AMD EPYC), summing to 34 s.", "Together these used 1.8 vCPU-hours."]}}